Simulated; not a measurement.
{"formula": "Hf6NiSb2", "space_group": "P-62m", "property": "Bader charges", "method": {"name": "r²SCAN, with Bader's analysis of the density", "program": "our DFT code", "known_error": "In our tests on over 100 crystals, our DFT code's and VASP's mean charges of an element differed by 0.01 e in the median, and by about 0.3 e at most, in perchlorates, where our DFT code's match a calculation with all the electrons."}, "notes": ["Sites are numbered by element in the order of the structure's list, and are given only where an element's atoms differ by 0.05 e or more.", "A Bader charge is not an oxidation state: in a salt it's usually smaller, and in an alloy it also counts how the atoms share the space.", "Our own script averages the atoms' charges, and gives any maximum of the density on a bond between two like atoms of a non-metal or metalloid to those atoms.", "Electrons between the atoms, as in an electride, count as an atom's unless the density has a maximum there.", "The values leave out spin–orbit coupling."], "structure": {"cell": {"a": 7.676, "c": 3.614}, "sites": [["Hf", "3f", 0.3988, 0, 0], ["Hf", "3g", 0.7604, 0, 0.5], ["Ni", "1a", 0, 0, 0], ["Sb", "2d", "1/3", "2/3", 0.5]], "relaxed_in": "r²SCAN", "starting_structure": "a calculated one from the Materials Project"}, "values": {"mean_charges_e": {"Hf": 0.97, "Ni": -2.13, "Sb": -1.84}, "charges_of_unlike_sites_e": {"Hf1": 0.93, "Hf2": 1.0}, "mean_basin_volumes_Å3": {"Hf": 17.6, "Ni": 20.2, "Sb": 29.2}}, "ground_state": {"method": "r²SCAN", "program": "our DFT code", "energy_above_hull_meV_per_atom": 0, "magnetic_order": "none"}, "run_times": {"this_property": ["Our DFT code, r²SCAN single point with Bader charges (9 atoms, 686 k-points): 73 s on 4 vCPUs (AMD EPYC)."]}}